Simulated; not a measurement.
{"formula": "Cu2Al2Se3S", "space_group": "C2", "property": "point defect", "of": {"defect": "Se on S's site"}, "method": {"name": "HSE06 supercell at one k-point, with the atoms held where r²SCAN left them after a search in PBEsol, and corrected for its size", "program": "VASP 6.6.1, with our DFT code for the band gap and the permittivities, and pydefect 0.10.1 for the correction", "known_error": "This sort of defect wasn't checked systematically, but donors' levels deeper than 0.1 eV were 0.3 eV from measured ones on average, and anion vacancies' 0.5 eV."}, "notes": ["Charges from +2 to −2 were calculated, in a supercell of 48 atoms whose images lie 10.3 Å apart. There, at one mean-value k-point, away from Γ, VASP relaxed 15 defect structures with PBEsol, and then, with r²SCAN, the best at each charge that the defect held. A relaxation stops, often at its first step in the second functional, once it is predicted to gain under 4 meV more in the first or 8 meV in the second, and that gain is counted. One that runs out of steps may have up to 50 meV left. The size correction (after Kumagai and Oba) uses a static permittivity of 8.5 to 8.9 by axis.", "VASP then ran HSE06 on one of the defect's structures and on the perfect cell, with the atoms held. Those are the states that were stable in r²SCAN or might become so, and the hybrid hasn't tested any other charge. The valence-band top is the perfect cell's highest level, moved by r²SCAN's step from its k-point to the true top, and the gap of 2.5 eV is HSE06's by our DFT code.", "An electron that might trap itself beside it wasn't sought. Only the nearest neighbours are listed, so longer bonds may be left out.", "The remaining notes are on the crystal's structure and ground state.", "r²SCAN puts Cu's and Ag's filled d levels too high, so such a compound's gap is typically 0.6 to 1.1 eV too narrow, and can close."], "caution": "Some of these results are doubtful; see the notes after them.", "structure": {"cell": {"a": 12.183, "b": 5.52, "c": 5.516, "beta": 116.53}, "sites": [["Cu", "4c", 0.1179, 0, 0.8519], ["Al", "4c", 0.1227, 0.4793, 0.3787], ["Se", "2a", 0, 0.7332, 0], ["Se", "4c", 0.2502, 0.7341, 0.7502], ["S", "2b", 0, 0.2471, 0.5]], "relaxed_in": "r²SCAN", "starting_structure": "a calculated one from the Open Quantum Materials Database"}, "values": {"host_band_gap_eV": 2.46, "stable_charges": [0], "transition_levels": []}, "ground_state": {"method": "r²SCAN", "program": "our DFT code", "energy_above_hull_meV_per_atom": 4, "magnetic_order": "none"}, "notes_on_the_results": {"notes": ["The defect is neutral at every Fermi level, with no level found in the gap. No positive state was found to be stable in the gap. No negative state was found to be stable in the gap.", "Counting from the valence-band top, the study from r²SCAN's energies, in the same gap, has no level in the gap.", "At a charge of 0, it has 2 Al at 2.39 Å and 2 Cu at 2.40 Å, where S had 2 Cu at 2.28 Å and 2 Al at 2.28 Å.", "HSE06 often makes so wide a gap too narrow, by a few tenths of an eV or, in the widest, by over 2 eV, so levels may lie further from one edge or both than is given, and one just inside the true gap may be missed."]}, "run_times": {"this_property": ["Our DFT code, r²SCAN single point (8 atoms, 60 k-points): 9 s on 4 vCPUs (Intel Xeon).", "Our DFT code, HSE06 single point with band energies (8 atoms, 60 k-points, bands at 2 k-points): 64 s on 16 vCPUs (AMD EPYC).", "Our DFT code, r²SCAN single point with band energies (8 atoms, 135 k-points, bands at 4 k-points): 18 s on 4 vCPUs (Intel Xeon 6975P-C).", "Our DFT code, r²SCAN DFPT Γ-point phonons, permittivity and Born charges with their ground state (8 atoms, 96 k-points, further k-points of its own for the field's response): 1.9 min on 4 vCPUs (AMD EPYC 9R45).", "pydefect, finite-size charge corrections, 15 runs: 2 to 3 s each on 4 vCPUs (AMD EPYC), summing to 34 s.", "Its runs, timed or not, include those on the perfect crystal, and the semilocal search for the defect's structures."]}}